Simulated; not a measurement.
{"formula": "Ba2Ca(BO3)2", "space_group": "R-3m", "property": "Bader charges", "method": {"name": "r²SCAN, with Bader's analysis of the density", "program": "our DFT code", "known_error": "In our tests on over 100 crystals, our DFT code's and VASP's mean charges of an element differed by 0.01 e in the median, and by about 0.3 e at most, in perchlorates, where our DFT code's match a calculation with all the electrons."}, "notes": ["A Bader charge is not an oxidation state: in a salt it's usually smaller, and in an alloy it also counts how the atoms share the space.", "Our own script averages the atoms' charges, and gives any maximum of the density on a bond between two like atoms of a non-metal or metalloid to those atoms.", "The remaining notes are on the crystal's structure and ground state.", "The gap in r²SCAN is typically 20 to 30% too narrow, by our tests."], "caution": "The crystal's structure or ground state is in some doubt; see the notes after the results.", "structure": {"cell": {"a": 5.496, "c": 17.451}, "sites": [["Ba", "6c", 0, 0, 0.2198], ["Ca", "3a", 0, 0, 0], ["B", "6c", 0, 0, 0.4175], ["O", "18h", 0.1454, 0.8546, 0.5832]], "relaxed_in": "r²SCAN", "starting_structure": "a calculated one from the Open Quantum Materials Database"}, "values": {"mean_charges_e": {"Ba": 1.61, "Ca": 1.6, "B": 2.39, "O": -1.6}, "mean_basin_volumes_Å3": {"Ba": 23.2, "Ca": 11.2, "B": 1.6, "O": 15.2}}, "ground_state": {"method": "r²SCAN", "program": "our DFT code", "energy_above_hull_meV_per_atom": 5, "magnetic_order": "none"}, "notes_on_the_results": {"notes": ["The remaining notes are on the crystal's structure and ground state.", "The crystal lies 5 meV per atom above another structure of this formula, a measured one (COD 1510656) in space group C2/m."]}, "run_times": {"this_property": ["Our DFT code, r²SCAN single point with Bader charges (11 atoms, 245 k-points): 14 s on 4 vCPUs (AMD EPYC)."]}}